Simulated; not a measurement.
{"formula": "BaMgAuAl2", "space_group": "Imm2", "property": "plasma frequency and Fermi velocity", "method": {"name": "r²SCAN", "program": "The DFT code and BoltzTraP2 26.3.1", "known_error": "In our tests on 28 metals, its plasma frequencies missed the measured ones by 13% in the median and were mostly too high, most of all in the magnets Fe and FeSn, at 1.7 and 2.6 times the measured."}, "notes": ["BoltzTraP2 interpolated the bands from 258 irreducible k-points. The sums over the Fermi surface are at 300 K, without spin–orbit coupling. The plasma frequency is Drude's, unscreened. All electrons are taken to have one mean free path λ, which isn't calculated. Correlations that make electrons heavier are left out."], "structure": {"cell": {"a": 4.568, "b": 4.679, "c": 11.4}, "sites": [["Ba", "2a", 0, 0, 0], ["Mg", "2b", 0, 0.5, 0.249], ["Au", "2a", 0, 0, 0.6204], ["Al", "2a", 0, 0, 0.3891], ["Al", "2b", 0, 0.5, 0.749]], "relaxed_in": "r²SCAN", "starting_structure": "a calculated one from the Alexandria database"}, "values": {"plasma_frequency_eV": 4.32, "rms_fermi_velocity_1e5_m_per_s": 5.76, "resistivity_times_mean_free_path_1e-16_ohm_m2": 17.1, "lowest_plasma_frequency_eV": 3.98, "highest_plasma_frequency_eV": 4.67, "resistivity_times_mean_free_path_along_best_axis_1e-16_ohm_m2": 16.0, "resistivity_times_mean_free_path_along_worst_axis_1e-16_ohm_m2": 18.3}, "ground_state": {"method": "r²SCAN", "program": "dft", "energy_above_hull_meV_per_atom": 40, "magnetic_order": "none"}, "notes_on_the_results": {"notes": ["The plasma frequency is 4.67 eV along c, 4.29 along b and 3.98 along a, with a root mean square of 4.32. On their own k-mesh, these sums have 0.53 states per eV and atom at the Fermi level.", "The resistivity times λ is 16.0 × 10⁻¹⁶ Ω m² along a, 17.2 along b and 18.3 along c, with a harmonic mean of 17.1."]}, "run_times": {"this_property": ["r²SCAN single point with band energies, 2 runs (5 atoms, 432 k-points): 20 s (bands at 110 k-points) and 31 s (bands at 258 k-points) on 4 vCPUs (AMD EPYC).", "r²SCAN single point with band energies (5 atoms, 432 k-points, bands at 320 k-points): 10 s on 16 vCPUs (AMD EPYC).", "BoltzTraP2, band interpolation and Boltzmann transport, 2 runs (5 atoms, 3 bands): 7 s (110 irreducible k-points) and 7 s (258 irreducible k-points) on 4 vCPUs (Intel Xeon).", "Together these used 7.0 vCPU-minutes."]}}